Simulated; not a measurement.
{"formula": "Ba2Cu3AgSb4", "space_group": "P-4m2", "property": "relaxed structure and formation energy", "method": {"name": "r²SCAN+rVV10", "program": "dft"}, "notes": ["A learned potential took the relaxation's first steps, and DFT finished it. No distortion of lower symmetry was looked for, except any that an order of spins or orbitals brings, so the crystal may be unstable against one.", "The values with spin–orbit coupling rest on a further run, with no atom moved. All the others leave it out.", "The hull is built from a list of measured and predicted phases of these elements, in the same method. Most of those were relaxed by a learned potential and then loosely by DFT, which in a few left the potential's cell as it was.", "In our tests the cohesive energies of 22 transition metals missed by 0.4 eV per atom on average, and a compound carries its elements' errors in proportion.", "The states at the Fermi level are averaged over about 0.1 eV.", "A label such as Cu1 counts that element's sites, in the structure's order.", "The formation energy is relative to bcc Ba, fcc Cu, fcc Ag and rhombohedral Sb.", "Our list of phases has no other structure of this formula, so none was compared."], "structure": {"cell": {"a": 4.724, "c": 10.787}, "sites": [["Ba", "2g", 0, 0.5, 0.2445], ["Cu", "1a", 0, 0, 0], ["Cu", "2g", 0, 0.5, 0.6216], ["Ag", "1b", 0.5, 0.5, 0], ["Sb", "1c", 0.5, 0.5, 0.5], ["Sb", "1d", 0, 0, 0.5], ["Sb", "2g", 0, 0.5, 0.8648]], "relaxed_in": "r²SCAN+rVV10", "before_relaxation": {"source": "a calculated one from the Alexandria database", "space_group": "P-4m2", "cell": {"a": 4.793, "c": 10.913}, "sites": [["Ba", "2g", 0, 0.5, 0.2453], ["Cu", "1a", 0, 0, 0], ["Cu", "2g", 0, 0.5, 0.6225], ["Ag", "1b", 0.5, 0.5, 0], ["Sb", "1c", 0.5, 0.5, 0.5], ["Sb", "1d", 0, 0, 0.5], ["Sb", "2g", 0, 0.5, 0.8654]]}}, "values": {"formation_energy_eV_per_atom": -0.561, "energy_above_hull_meV_per_atom": 12, "cohesive_energy_eV_per_atom": 3.68, "band_gap_eV": 0.0, "states_at_fermi_level_per_eV_per_atom": 0.33, "unenhanced_sommerfeld_coefficient_mJ_per_K2_per_mol_of_atoms": 0.78, "density_g_per_cm3": 7.31, "volume_Å3_per_atom": 24.07, "magnetic_order": "none", "formation_energy_with_spin_orbit_eV_per_atom": -0.561, "band_gap_with_spin_orbit_eV": 0.0, "states_at_fermi_level_with_spin_orbit_per_eV_per_atom": 0.34, "dimensions_of_bonding": 3, "is_polar": false, "nearest_neighbours_Å": {"Cu–Sb": 2.62, "Ag–Sb": 2.78, "Ba–Cu": 3.54}, "neighbours": {"Ba": "6 Cu (2 at 3.54 and 4 at 3.64 Å), 2 Ag at 3.54 Å and 8 Sb (4 at 3.54 and 4 at 3.63 Å) [1 more Sb at 4.10 Å]", "Cu1": "4 Sb at 2.78 Å, 4 Ag at 3.34 Å and 4 Ba at 3.54 Å", "Cu2": "5 Sb (1 at 2.62 and 4 at 2.70 Å) and 4 Ba at 3.64 Å", "Ag": "4 Sb at 2.78 Å, 4 Cu at 3.34 Å and 4 Ba at 3.54 Å", "Sb1 and Sb2": "4 Cu at 2.70 Å, 4 Sb at 3.34 Å and 4 Ba at 3.63 Å", "Sb3": "3 Cu (1 at 2.62 and 2 at 2.78 Å), 2 Ag at 2.78 Å and 4 Ba at 3.54 Å [1 more Ba at 4.10 Å]"}, "lowest_mixture_of_other_formulas": [{"formula": "BaCu2Sb2", "space_group": "P4/nmm", "share_of_atoms": 0.5, "formation_energy_eV_per_atom": -0.557, "structure_is_from": "the Materials Project"}, {"formula": "BaCuAgSb2", "space_group": "P4/nmm", "share_of_atoms": 0.5, "formation_energy_eV_per_atom": -0.589, "structure_is_from": "OQMD"}], "energy_above_that_mixture_meV_per_atom": 12}, "notes_on_the_results": {"notes": ["No lower state came from starting with parallel spins."], "on_the_method": {"known_error": "On compounds with a large volume per atom in our tests, it missed measured formation enthalpies by 0.06 eV per atom and volumes by 1.7% on average. Its competing phases and elements may have used any of our builds. Put on one zero, their energies agreed within 0.13 meV per atom in nine of ten, but about one magnetic run in fifty ended in another state."}}, "run_times": {"relaxation_and_ground_state": ["The learned potential PET-MAD, first guess at the structure, which DFT may not use (10 atoms): 16 s on 4 vCPUs (AMD EPYC).", "r²SCAN+rVV10 single point, 5 runs (10 atoms): from 14 s (128 k-points, light settings) to 29 s (384 k-points) on 4 vCPUs (AMD EPYC), summing to 1.8 min.", "r²SCAN+rVV10 relaxation (10 atoms, 192 k-points, 5 steps): 16 s on 16 vCPUs (AMD EPYC).", "r²SCAN+rVV10 single point with band energies (10 atoms, 196 k-points, bands at 111 k-points): 18 s on 16 vCPUs (AMD EPYC).", "r²SCAN+rVV10 single point with density of states (10 atoms, 72 k-points, 576-point k-mesh for the density of states): 15 s on 16 vCPUs (AMD EPYC).", "r²SCAN+rVV10+SOC single point with density of states (10 atoms, 72 k-points, 576-point k-mesh for the density of states): 34 s on 16 vCPUs (AMD EPYC).", "Together these used 30 vCPU-minutes."]}}